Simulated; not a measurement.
{"formula": "Sr5Cr3F19", "space_group": "P1", "property": "relaxed structure and formation energy", "method": {"name": "r²SCAN+U (U = 1 eV on Cr)", "program": "dft", "known_error": "On oxides and halides with a U in our tests, it missed measured formation enthalpies by 0.03 eV per atom and volumes by 1% on average. Its competing phases and elements may have used any of our builds. Put on one zero, their energies agreed within 0.13 meV per atom in nine of ten, but about one magnetic run in fifty ended in another state."}, "notes": ["DFT took every step of the relaxation. No distortion of lower symmetry was looked for, except any that an order of spins or orbitals brings, so the crystal may be unstable against one.", "The hull is built from a list of measured and predicted phases of these elements, in the same method. Most of those were relaxed by a learned potential and then loosely by DFT, which in a few left the potential's cell as it was.", "The energies of the metals with a U, and of O₂, F₂ and Cl₂, each have a shift that is fitted to measured formation enthalpies.", "In our tests on fluorides of Cr and Co, the method favoured the metal's higher valence by about 0.2 eV per metal atom, which bears on the energy above the hull.", "A label such as Sr1 counts that element's sites, in the structure's order.", "The formation energy is relative to fcc Sr (ferromagnetic in r²SCAN, unlike the real metal; the moments lower that metal by about 8 meV per Sr atom), Cr's fitted energy and F₂'s fitted energy.", "In our tests on five chlorides and bromides, the gap in r²SCAN with a U was up to 1.5 eV too narrow. We have tested no fluoride, whose gap may be several eV too narrow.", "r²SCAN+U can choose the wrong magnetic order, or give one to a crystal that really has none."], "caution": "Some of these results are doubtful; see the notes after them.", "structure": {"cell": {"a": 8.15, "b": 10.297, "c": 9.958, "alpha": 85.83, "beta": 72.51, "gamma": 73.69}, "sites": [["Sr", "1a", 0, 0, 0], ["Sr", "1a", 0.0021, 0.5266, 0.4982], ["Sr", "1a", 0.2894, 0.5427, 0.1023], ["Sr", "1a", 0.3794, 0.8818, 0.5422], ["Sr", "1a", 0.4417, 0.3623, 0.6908], ["Sr", "1a", 0.4873, 0.1905, 0.2868], ["Sr", "1a", 0.5592, 0.8315, 0.1041], ["Sr", "1a", 0.7665, 0.9701, 0.6812], ["Sr", "1a", 0.8651, 0.4015, 0.9581], ["Sr", "1a", 0.95, 0.18, 0.3572], ["Cr", "1a", 0.0939, 0.6851, 0.8214], ["Cr", "1a", 0.0937, 0.1743, 0.6642], ["Cr", "1a", 0.3443, 0.1482, 0.0002], ["Cr", "1a", 0.5934, 0.6193, 0.7766], ["Cr", "1a", 0.6257, 0.5407, 0.2948], ["Cr", "1a", 0.8424, 0.8238, 0.3436], ["F", "1a", 0.0919, 0.5278, 0.9356], ["F", "1a", 0.1275, 0.7605, -0.023], ["F", "1a", 0.0548, 0.0431, 0.555], ["F", "1a", 0.1027, 0.2085, 0.9922], ["F", "1a", 0.15, 0.5766, 0.6557], ["F", "1a", 0.1309, 0.3207, 0.7451], ["F", "1a", 0.2389, 0.1787, 0.1974], ["F", "1a", 0.2162, 0.0315, 0.7579], ["F", "1a", 0.2478, 0.4048, 0.3117], ["F", "1a", 0.3102, 0.9704, 0.02], ["F", "1a", 0.3575, 0.6174, 0.7693], ["F", "1a", 0.3662, 0.3264, 0.9823], ["F", "1a", 0.3182, 0.1634, 0.5276], ["F", "1a", 0.4133, 0.6662, 0.2715], ["F", "1a", 0.4141, 0.9657, 0.3134], ["F", "1a", 0.4971, 0.6742, 0.9698], ["F", "1a", 0.4731, 0.1267, 0.8041], ["F", "1a", 0.572, 0.0757, 0.0374], ["F", "1a", 0.5652, 0.8031, 0.7124], ["F", "1a", 0.6775, 0.5456, 0.5946], ["F", "1a", 0.4984, 0.4531, 0.449], ["F", "1a", 0.6081, 0.4399, 0.8471], ["F", "1a", 0.5924, 0.4194, 0.1722], ["F", "1a", 0.6556, 0.9667, 0.4528], ["F", "1a", 0.6621, 0.7102, 0.3782], ["F", "1a", 0.6915, 0.1875, 0.556], ["F", "1a", 0.7562, 0.6032, 0.1222], ["F", "1a", 0.7931, 0.8843, 0.1724], ["F", "1a", 0.8301, 0.5828, 0.7792], ["F", "1a", 0.8443, 0.805, 0.8837], ["F", "1a", 0.8034, 0.1663, 0.1823], ["F", "1a", 0.8467, 0.4245, 0.3109], ["F", "1a", 0.8964, 0.7743, 0.5175], ["F", "1a", 0.8835, 0.1678, 0.8172], ["F", "1a", 0.9728, 0.3032, 0.555], ["F", "1a", 0.9994, 0.9347, 0.2999], ["F", "1a", 1.0207, 0.6625, 0.2708], ["F", "1a", 1.1125, 0.8313, 0.7]], "relaxed_in": "r²SCAN+U (U = 1 eV on Cr)", "before_relaxation": {"source": "a calculated one from the Materials Project", "space_group": "P1", "cell": {"a": 8.727, "b": 10.198, "c": 10.211, "alpha": 83.54, "beta": 71.49, "gamma": 71.71}, "sites": [["Sr", "1a", 0, 0, 0], ["Sr", "1a", 0.0044, 0.5318, 0.5245], ["Sr", "1a", 0.2486, 0.5468, 0.12], ["Sr", "1a", 0.3414, 0.8541, 0.529], ["Sr", "1a", 0.4245, 0.3666, 0.6876], ["Sr", "1a", 0.4756, 0.1906, 0.2894], ["Sr", "1a", 0.528, 0.8597, 0.0911], ["Sr", "1a", 0.7245, 0.9704, 0.6808], ["Sr", "1a", 0.8056, 0.4018, 0.9613], ["Sr", "1a", 0.9117, 0.1845, 0.3508], ["Cr", "1a", 0.0187, 0.7109, 0.8417], ["Cr", "1a", 0.0847, 0.1744, 0.6414], ["Cr", "1a", 0.2846, 0.186, 0.0045], ["Cr", "1a", 0.5158, 0.6406, 0.79], ["Cr", "1a", 0.5972, 0.5407, 0.2901], ["Cr", "1a", 0.8094, 0.828, 0.3346], ["F", "1a", 0.0106, 0.5289, 0.8895], ["F", "1a", 0.0215, 0.7432, 0.0246], ["F", "1a", 0.0405, 0.0318, 0.5485], ["F", "1a", 0.0702, 0.2246, 0.9679], ["F", "1a", 0.105, 0.6671, 0.6441], ["F", "1a", 0.1414, 0.3366, 0.6811], ["F", "1a", 0.1681, 0.2381, 0.1947], ["F", "1a", 0.202, 0.0329, 0.7458], ["F", "1a", 0.2444, 0.418, 0.3377], ["F", "1a", 0.2639, 0.9989, 0.0473], ["F", "1a", 0.2688, 0.6732, 0.8158], ["F", "1a", 0.2793, 0.3739, 0.9588], ["F", "1a", 0.304, 0.1339, 0.5078], ["F", "1a", 0.3759, 0.6759, 0.3334], ["F", "1a", 0.3919, 0.9648, 0.307], ["F", "1a", 0.437, 0.6979, 0.9849], ["F", "1a", 0.4395, 0.1375, 0.8159], ["F", "1a", 0.4956, 0.1304, 0.0543], ["F", "1a", 0.5132, 0.8243, 0.714], ["F", "1a", 0.5279, 0.5811, 0.6141], ["F", "1a", 0.5298, 0.4066, 0.4317], ["F", "1a", 0.5332, 0.4551, 0.8656], ["F", "1a", 0.5394, 0.4387, 0.1668], ["F", "1a", 0.6457, 0.9928, 0.4299], ["F", "1a", 0.6475, 0.7097, 0.3761], ["F", "1a", 0.6865, 0.1932, 0.5754], ["F", "1a", 0.6867, 0.6273, 0.118], ["F", "1a", 0.7447, 0.9064, 0.1694], ["F", "1a", 0.7593, 0.5711, 0.7498], ["F", "1a", 0.7708, 0.7883, 0.8718], ["F", "1a", 0.7814, 0.1788, 0.1583], ["F", "1a", 0.8227, 0.4165, 0.2487], ["F", "1a", 0.8508, 0.7829, 0.5143], ["F", "1a", 0.8791, 0.2039, 0.8004], ["F", "1a", 0.9688, 0.3054, 0.5201], ["F", "1a", 0.9744, 0.9312, 0.2748], ["F", "1a", 0.9837, 0.6498, 0.2892], ["F", "1a", 0.9893, 0.9034, 0.7928]]}}, "values": {"formation_energy_eV_per_atom": -3.687, "energy_above_hull_meV_per_atom": 41, "band_gap_eV": 3.44, "gap_is_direct": false, "least_direct_gap_eV": 3.48, "density_g_per_cm3": 4.15, "volume_Å3_per_atom": 14.17, "magnetic_order": "ferrimagnetic", "kind_of_order_is_decided_in_this_method": false, "net_moment_μB_per_formula_unit": 0.0, "dimensions_of_bonding": 3, "is_polar": true, "nearest_neighbours_Å": {"Cr–F": 1.87, "Sr–F": 2.34}, "neighbours": {"Sr1": "9 F (7 at 2.39 to 2.62 and 2 at 3.01 to 3.10 Å) [2 more F at 3.26 to 3.32 Å]", "Sr2, Sr3 and Sr4": "8 F at 2.34 to 2.94 Å [more F from 3.03 Å]", "Sr5, Sr6 and Sr8": "9 F at 2.42 to 3.28 Å [more F from 3.24 Å]", "Sr7": "8 F at 2.38 to 2.64 Å [1 more F at 3.16 Å]", "Sr9": "9 F (8 at 2.44 to 2.82 and 1 at 3.21 Å) [2 more F at 3.46 to 3.49 Å]", "Sr10": "7 F at 2.41 to 2.55 Å [distorted SrF₇ pentagonal bipyramid]", "Cr1, Cr2, Cr3 and Cr6": "6 F at 1.87 to 2.06 Å [CrF₆ octahedron, angles 77 to 115°]", "Cr4": "6 F at 1.87 to 1.95 Å [CrF₆ octahedron, angles 85 to 98°]", "Cr5": "6 F at 1.90 to 2.12 Å [CrF₆ octahedron, uneven bonds, angles 83 to 107°]", "F1, F4, F6, F7, F8, F10, F14, F16, F17, F18, F19, F22, F27, F28, F29, F33, F35 and F37": "1 Cr at 1.87 to 1.93 Å and 2 Sr at 2.39 to 2.75 Å", "F2, F5, F12, F13, F20, F32, F36 and F38": "1 Cr at 1.87 to 1.93 Å and 2 Sr (1 at 2.39 to 2.52 and 1 at 2.69 to 3.01 Å)", "F3 and F23": "1 Cr at 1.93 to 1.94 Å and 3 Sr at 2.55 to 2.78 Å", "F9, F15 and F26": "3 Sr at 2.34 to 2.53 Å", "F11 and F25": "2 Cr at 1.95 to 2.12 Å (141 to 154° apart) and 1 Sr at 2.63 to 2.64 Å", "F21": "1 Cr at 1.90 Å and 2 Sr at 2.48 and 3.28 Å", "F24 and F34": "1 Cr at 1.91 to 1.93 Å and 3 Sr at 2.53 to 3.03 Å", "F30": "1 Cr at 2.00 Å and 3 Sr (1 at 2.64, 1 at 2.65 and 1 at 3.10 Å)", "F31": "4 Sr (2 at 2.42, 1 at 2.44 and 1 at 3.21 Å)"}, "shortest_distances_of_other_pairs_Å": {"Sr–Cr": 3.3, "Cr–Cr": 3.83, "Sr–Sr": 3.9}, "lowest_mixture_of_other_formulas": [{"formula": "SrCrF5", "space_group": "P2_12_12_1", "share_of_atoms": 0.778, "formation_energy_eV_per_atom": -3.578, "structure_is_by_analogy": true}, {"formula": "SrF2", "space_group": "Fm-3m", "share_of_atoms": 0.222, "formation_energy_eV_per_atom": -4.254, "structure_is_from": "the Materials Project"}], "energy_above_that_mixture_meV_per_atom": 41, "lower_form_from_a_second_start": {"space_group": "P1", "cell": {"a": 7.536, "b": 10.251, "c": 10.412, "alpha": 85.02, "beta": 72.25, "gamma": 77.66}, "sites": [["Sr", "1a", 0, 0, 0], ["Sr", "1a", 0.0181, 0.5309, 0.5444], ["Sr", "1a", 0.228, 0.5333, 0.1442], ["Sr", "1a", 0.2419, 0.871, 0.5175], ["Sr", "1a", 0.5161, 0.3761, 0.648], ["Sr", "1a", 0.5123, 0.1484, 0.2977], ["Sr", "1a", 0.5554, 0.8209, 0.0894], ["Sr", "1a", 0.6254, 0.9871, 0.6883], ["Sr", "1a", 0.8225, 0.3929, 1.0063], ["Sr", "1a", 0.9565, 0.2135, 0.3628], ["Cr", "1a", 0.1147, 0.7075, 0.8597], ["Cr", "1a", 0.078, 0.1838, 0.6647], ["Cr", "1a", 0.3918, 0.1744, 0.0068], ["Cr", "1a", 0.6099, 0.5999, 0.8151], ["Cr", "1a", 0.5761, 0.5554, 0.3326], ["Cr", "1a", 0.8034, 0.8282, 0.3836], ["F", "1a", 0.0573, 0.5499, 0.9671], ["F", "1a", 0.1639, 0.7561, 0.0206], ["F", "1a", -0.0436, 0.0358, 0.6549], ["F", "1a", 0.164, 0.2796, 0.9864], ["F", "1a", 0.1157, 0.6875, 0.6753], ["F", "1a", 0.189, 0.3369, 0.6573], ["F", "1a", 0.2557, 0.1592, 0.1914], ["F", "1a", 0.2928, 0.0776, 0.7011], ["F", "1a", 0.1435, 0.3927, 0.3416], ["F", "1a", 0.3336, 1.0064, -0.0209], ["F", "1a", 0.3599, 0.5934, 0.807], ["F", "1a", 0.4647, 0.3216, 1.061], ["F", "1a", 0.2093, 0.138, 0.4782], ["F", "1a", 0.3841, 0.6679, 0.265], ["F", "1a", 0.3925, 0.9363, 0.2936], ["F", "1a", 0.5394, 0.5965, 1.009], ["F", "1a", 0.5245, 0.1867, 0.8181], ["F", "1a", 0.6177, 0.0633, 0.0439], ["F", "1a", 0.5764, 0.7887, 0.8265], ["F", "1a", 0.6714, 0.5791, 0.628], ["F", "1a", 0.3744, 0.529, 0.4907], ["F", "1a", 0.6384, 0.413, 0.8312], ["F", "1a", 0.5512, 0.4054, 0.2509], ["F", "1a", 0.5758, 0.9529, 0.4712], ["F", "1a", 0.6093, 0.7159, 0.4064], ["F", "1a", 0.6323, 0.1899, 0.4961], ["F", "1a", 0.7645, 0.587, 0.1734], ["F", "1a", 0.7864, 0.8911, 0.2078], ["F", "1a", 0.866, 0.5619, 0.8049], ["F", "1a", 0.8707, 0.8228, 0.9227], ["F", "1a", 0.842, 0.1823, 0.1686], ["F", "1a", 0.7508, 0.4386, 0.4083], ["F", "1a", 0.8384, 0.7878, 0.557], ["F", "1a", 0.9425, 0.1975, 0.8519], ["F", "1a", 0.8863, 0.3006, 0.5997], ["F", "1a", 0.9625, 0.9542, 0.3757], ["F", "1a", 1.0027, 0.6785, 0.3272], ["F", "1a", 1.2053, 0.861, 0.7796]]}}, "notes_on_the_results": {"notes": ["The crystal's relaxation moved far from the starting structure.", "Through its 7 to 9 F, each Sr shares faces with 0 to 1 Sr and 0 to 1 Cr, edges with 1 to 5 Sr and 1 to 4 Cr, and corners with 3 to 8 Sr and 0 to 3 Cr. Through its 6 F, each Cr shares a face with 0 to 1 Sr, edges with 2 to 4 Sr, and corners with 3 to 4 Sr and 0 to 1 Cr (Cr–F–Cr 141 to 154°).", "Started from a learned potential's guess instead, DFT relaxes the crystal into another form, with space group P1 and 13.85 Å³ per atom, which is 12 meV per atom lower. That form is ferrimagnetic, with moments of up to 2.39 μB within atomic spheres.", "Neighbours in that form: Sr1 has 8 F at 2.47 to 2.72 Å [2 more F at 3.33 to 3.36 Å]. Sr2 and Sr5 have 9 F at 2.42 to 2.72 Å [more F from 3.12 Å]. Sr3 and Sr8 have 7 F at 2.40 to 2.75 Å [more F from 2.99 Å]. Sr4 has 11 F at 2.37 to 3.27 Å [1 more F at 3.45 Å]. Sr6 has 10 F at 2.48 to 3.00 Å [1 more F at 3.26 Å]. Sr7 has 9 F at 2.38 to 2.80 Å. Sr9 has 10 F at 2.51 to 2.82 Å. Sr10 has 8 F at 2.40 to 2.64 Å [1 more F at 3.41 Å]. Cr1, Cr2, Cr3, Cr5 and Cr6 have 6 F at 1.87 to 1.99 Å [CrF₆ octahedron, angles 80 to 110°]. Cr4 has 6 F at 1.86 to 1.93 Å [CrF₆ octahedron, angles 82 to 102°]. F1, F2, F3, F5, F6, F7, F10, F17, F20, F21, F22, F29, F30, F32, F33, F34, F37 and F38 have 1 Cr at 1.86 to 1.96 Å and 2 Sr at 2.40 to 2.70 Å. F4 and F8 have 1 Cr at 1.87 to 1.88 Å and 1 Sr at 2.45 to 2.54 Å. F9 has 3 Sr (1 at 2.41, 1 at 2.47 and 1 at 2.50 Å). F11 and F25 have 2 Cr at 1.91 to 1.99 Å (136 to 140° apart) and 1 Sr at 2.72 to 2.83 Å. F12, F18, F24 and F35 have 1 Cr at 1.89 to 1.96 Å and 3 Sr at 2.47 to 2.98 Å. F13 and F16 have 1 Cr at 1.92 to 1.94 Å and 3 Sr at 2.49 to 2.70 Å. F14 and F28 have 1 Cr at 1.92 Å and 3 Sr (2 at 2.53 to 2.66 and 1 at 3.00 to 3.27 Å). F15 has 3 Sr (1 at 2.37, 1 at 2.38 and 1 at 2.53 Å). F19 has 1 Cr at 1.91 Å and 2 Sr at 2.42 and 2.74 Å. F23, F27 and F36 have 1 Cr at 1.88 to 1.92 Å and 2 Sr at 2.63 to 2.87 Å. F26 and F31 have 4 Sr at 2.42 to 2.75 Å. The shortest Sr–Cr distance is 3.28 Å, Cr–Cr 3.55 Å and Sr–Sr 3.81 Å.", "The other values and the later notes are of the crystal, and not of that form.", "Another structure of this formula, one from the Materials Project in space group P1 too but with its atoms arranged differently, lies 37 meV per atom below the crystal. That structure has a formation energy of −3.725 eV per atom and 13.7 Å³ per atom, and is listed with 54 atoms in its primitive cell. On its own mesh of k-points, that structure's gap is 3.0 eV in r²SCAN+U (a full calculation may find another magnetic order, and a gap that differs by about 1 eV).", "The magnetic order is undecided, since the lowest states are too close to rank with confidence. Its opposed Cr moments are equal, as in an antiferromagnet, and it counts as ferrimagnetic only because no symmetry relates their sites.", "Occupations of the d shells' natural orbitals, out of 1 for each spin, with U = 1 eV on Cr: Cr1, majority 0.98, 0.97 × 2, 0.26, 0.22 and minority 0.21, 0.18, 0.10, 0.09, 0.08; Cr2, majority 0.98 × 2, 0.97, 0.25, 0.24 and minority 0.20, 0.19, 0.09 × 3; Cr3, majority 0.98, 0.97 × 2, 0.25, 0.24 and minority 0.20, 0.19, 0.09 × 3; Cr4, majority 0.98 × 2, 0.97, 0.25, 0.24 and minority 0.21, 0.19, 0.10, 0.09 × 2. Other sites are left out.", "The band gap runs from the top of the valence bands at the zone-boundary point k = (0.5, 0, 0.5) in the spin of the negative moments to the bottom of the conduction bands at the zone-boundary point k = (0, 0.5, 0) in the other. The least direct gap within one spin lies at the zone-boundary point k = (0.5, 0, 0.5). Here k is in the reciprocal axes of the conventional cell."]}, "run_times": {"relaxation_and_ground_state": ["The learned potential PET-OMat, first guess at the structure, which DFT may not use (54 atoms): 33 s on 4 vCPUs (Intel Xeon).", "r²SCAN+U single point, 113 runs: from 12 s (54 atoms, 12 k-points, spin-polarised, light settings) to 10 min (108 atoms, 36 k-points, spin-polarised) on 16 vCPUs, summing to 2.1 h.", "r²SCAN+U relaxation, 5 runs (54 atoms, 12 k-points, spin-polarised): from 57 s (2 steps) to 4.4 min (14 steps) on 16 vCPUs (Intel Xeon), summing to 9.7 min.", "r²SCAN+U single point with band energies, 2 runs (54 atoms, 72 k-points, spin-polarised): 2.0 min (bands at 45 k-points) and 5.8 min (bands at 96 k-points) on 16 vCPUs.", "Together these used 38 vCPU-hours."]}}